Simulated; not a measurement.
{"formula": "GaAlVF6", "space_group": "P312", "property": "orbital make-up of the electronic states", "method": {"name": "r²SCAN+U (U = 1 eV on V), with Löwdin's projections of the states", "program": "our DFT code", "known_error": "In our tests on eleven compounds of Cr to Ni, VASP's U, which acts on other orbitals than our DFT code's, gave the d states 1 to 9 points more of the valence edge, in one made the lowest empty state another band's, and moved the d states' centre up by up to 0.4 eV and the anion's p down by up to 0.6 in the five where those were compared, while another choice of orbitals often changes a share by 10 to 60% of itself."}, "notes": ["Our DFT code projects the states on free atoms' orbitals, made orthogonal by Löwdin's method, and our own script averages over energy, so counts and shares are approximate.", "A shell's centre is the mean energy of the middle 80% of its filled states, over all its element's atoms, and its marks are the means around their 10% and 90% points. Its count includes its share of the bonds, so a formally empty shell has one too.", "What a shell has below the lowest energy that is counted, as in the 2s bands of N, O and F, is left out, so its count can be short.", "Energies are from the valence-band top, and states are counted down to −12 eV, or −17 for Ga 4s. A shell may have gaps between its marks, so its centre is a mean and needn't be a level. Weight in a distant band can pull a mark far out, and the centre too.", "The U lowers the filled states of the shell that it acts on and raises the empty ones, so these figures depend on its size.", "The shares of the highest filled and the lowest empty state are means over any states that are degenerate with them. Those within 0.3 eV can differ, since a flatter band nearby can outweigh that state.", "The rest of the states lies in shells that aren't named, such as most elements' outer s, or in no orbital, as between the atoms. Most metals' empty p shells aren't projected on, so their neighbours' counts and shares take in part of that weight.", "The remaining notes are on the crystal's structure and ground state.", "In our tests on five chlorides and bromides, the gap in r²SCAN with a U was up to 1.5 eV too narrow. We have tested no fluoride, whose gap may be several eV too narrow.", "r²SCAN+U can choose the wrong magnetic order, or give one to a crystal that really has none."], "caution": "The crystal's structure or ground state is in some doubt; see the notes after the results.", "values": {"filled_shells": {"Ga 4s": {"electrons_per_atom": 1.9, "centre_eV": -3.55, "lower_mark_eV": -7.5, "upper_mark_eV": -2.6}, "Ga 4p": {"electrons_per_atom": 0.4, "centre_eV": -6.63, "lower_mark_eV": -8.1, "upper_mark_eV": -5.5}, "Al 3p": {"electrons_per_atom": 0.5, "centre_eV": -7.55, "lower_mark_eV": -8.0, "upper_mark_eV": -5.2}, "V 3d": {"electrons_per_atom": 3.4, "centre_eV": -0.7, "lower_mark_eV": -6.5, "upper_mark_eV": 0.0}, "F 2p": {"electrons_per_atom": 5.7, "centre_eV": -6.39, "lower_mark_eV": -8.0, "upper_mark_eV": -5.2}}, "shares_within_0.3_eV_of_the_valence_band_top_percent": {"V 3d": 92, "F 2p": 7, "the rest": 1}, "shares_within_0.3_eV_of_the_conduction_band_bottom_percent": {"Ga 4p": 78, "V 3d": 4, "F 2p": 4, "Al 3p": 2, "the rest": 11}, "shares_of_the_highest_filled_state_percent": {"V 3d": 90, "F 2p": 9, "Ga 4s": 1}, "shares_of_the_lowest_empty_state_percent": {"Ga 4p": 78, "V 3d": 5, "F 2p": 3, "Al 3p": 1, "the rest": 13}, "other_spins_edge_below_the_valence_band_top_eV": 2.46, "other_spins_edge_above_the_conduction_band_bottom_eV": 0.07, "top_and_bottom_have_opposite_spins": false}, "structure": {"cell": {"a": 5.254, "c": 5.527}, "sites": [["Ga", "1a", 0, 0, 0], ["Al", "1d", "1/3", "2/3", 0.5], ["V", "1f", "2/3", "1/3", 0.5], ["F", "6l", 0.0386, 0.3893, 0.3157]], "relaxed_in": "r²SCAN+U (U = 1 eV on V)", "starting_structure": "a calculated one from the Alexandria database"}, "ground_state": {"method": "r²SCAN+U", "program": "our DFT code", "energy_above_hull_meV_per_atom": 131, "magnetic_order": "ferromagnetic", "kind_of_order_is_decided_in_this_method": false}, "notes_on_the_results": {"notes": ["The remaining notes are on the crystal's structure and ground state.", "The magnetic order is undecided, since the lowest states are too close to rank with confidence.", "The gap depends on the order: in r²SCAN+U and on the same k-points, another state, with opposed spins and no net moment, has a gap that is 0.08 eV wider."]}, "run_times": {"this_property": ["Our DFT code, r²SCAN+U single point with density of states (9 atoms, 180 k-points, 1,440-point k-mesh for the density of states, spin-polarised): 25 s on 16 vCPUs (AMD EPYC)."]}}